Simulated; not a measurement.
{"formula": "Ba4SnS5", "space_group": "I4", "property": "piezoelectric response", "method": {"name": "r²SCAN+rVV10, from the Berry phases and stresses of strained cells, the Born charges and the vibrations at Γ, at 0 K, with the response to a field in r²SCAN", "program": "dft", "known_error": "In our tests of r²SCAN on three crystals like wurtzite, d₃₃ was 2 to 20% from the measured one, and a soft crystal's coefficients, or those whose electrons' and atoms' parts largely cancel, can be much further off."}, "notes": ["The values leave out spin–orbit coupling.", "The remaining notes are on the crystal's structure and ground state.", "The gap in r²SCAN+rVV10 is typically 20 to 30% too narrow, by our tests."], "caution": "Some of these results are doubtful; see the notes after them.", "values": {"largest_longitudinal_e_C_per_m2": null, "largest_longitudinal_d_pC_per_N": null, "largest_shear_d_pC_per_N": null, "size_of_hydrostatic_d_pC_per_N": null, "largest_longitudinal_g_mV_m_per_N": null, "largest_thickness_coupling_k2_percent": null, "largest_shear_thickness_coupling_k2_percent": null, "largest_clamped_film_e31f_C_per_m2": null, "largest_harvesting_figure_GPa": null, "e_C_per_m2": null, "d_pC_per_N": null}, "structure": {"cell": {"a": 9.921, "c": 6.36}, "sites": [["Ba", "8c", 0.1002, 0.2979, 0], ["Sn", "2a", 0, 0, 0.4881], ["S", "2a", 0, 0, 0.0888], ["S", "8c", 0.0968, 0.2942, 0.499]], "relaxed_in": "r²SCAN+rVV10", "starting_structure": "a calculated one from the Alexandria database"}, "ground_state": {"method": "r²SCAN+rVV10", "program": "dft", "energy_above_hull_meV_per_atom": 41, "magnetic_order": "none"}, "notes_on_the_results": {"notes": ["No reliable coefficients were found. The lowest vibration at Γ has a frequency of 6i cm⁻¹, which is within its error of zero, so the calculation can't tell whether the crystal would distort. That vibration's kinetic energy is 65% Sn, 23% S and 11% Ba."]}, "run_times": {"this_property": ["r²SCAN+rVV10 finite-difference Γ-point phonons with their ground state (10 atoms, 45 k-points): 38 s on 16 vCPUs (AMD EPYC).", "r²SCAN DFPT permittivity and Born charges with their ground state (10 atoms, 45 k-points, 6×6×6 k-mesh for the density and further k-points of its own for the field's response): 43 s on 16 vCPUs (AMD EPYC).", "Together these used 22 vCPU-minutes."]}}